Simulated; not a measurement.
{"formula": "Fe3Pt2", "space_group": "I4/mmm", "property": "plasma frequency and Fermi velocity", "method": {"name": "r²SCAN", "program": "The DFT code and BoltzTraP2 26.3.1", "known_error": "In our tests on 28 metals, its plasma frequencies missed the measured ones by 13% in the median and were mostly too high, most of all in the magnets Fe and FeSn, at 1.7 and 2.6 times the measured."}, "notes": ["BoltzTraP2 interpolated the bands from 273 irreducible k-points. The sums over the Fermi surface are at 300 K, without spin–orbit coupling. The plasma frequency is Drude's, unscreened. All electrons are taken to have one mean free path λ, which isn't calculated. Correlations that make electrons heavier are left out.", "These are the figures of the magnetic order that is given, and can change much with that order.", "The remaining notes are on the crystal's structure and ground state.", "r²SCAN puts the magnetic metals Cr, Fe and Co too low in energy beside many of their compounds, so one that has been made can seem unstable, most of all where that element is among its competing phases.", "r²SCAN can give a metal moments that are too large, or that the real one lacks, and can choose the wrong order."], "values": {"plasma_frequency_eV": 6.04, "rms_fermi_velocity_1e5_m_per_s": 6.14, "resistivity_times_mean_free_path_1e-16_ohm_m2": 11.0, "lowest_plasma_frequency_eV": 5.44, "highest_plasma_frequency_eV": 6.31, "resistivity_times_mean_free_path_along_best_axis_1e-16_ohm_m2": 9.11, "resistivity_times_mean_free_path_along_worst_axis_1e-16_ohm_m2": 18.7, "spin_polarisation_of_current_percent": 66}, "structure": {"cell": {"a": 2.747, "c": 18.068}, "sites": [["Fe", "2a", 0, 0, 0], ["Fe", "4e", 0, 0, 0.2039], ["Pt", "4e", 0, 0, 0.3954]], "relaxed_in": "r²SCAN", "starting_structure": "a calculated one from the Alexandria database"}, "ground_state": {"method": "r²SCAN", "program": "dft", "energy_above_hull_meV_per_atom": 26, "magnetic_order": "ferromagnetic"}, "notes_on_the_results": {"notes": ["The plasma frequency is 6.31 eV in the ab plane and 5.44 along c, with a root mean square of 6.04.", "The resistivity times λ is 9.11 × 10⁻¹⁶ Ω m² in the ab plane and 18.7 along c, with a harmonic mean of 11.0.", "The mean plasma frequency is 5.50 eV for the majority spin and 2.49 eV for the minority spin, which add in squares. In these sums the two spins have 0.13 and 0.38 states per eV and atom, with root-mean-square velocities of 11.0 and 2.94 × 10⁵ m/s. With one relaxation time, the current's spin polarisation is 66%, in favour of the majority spin.", "The remaining notes are on the crystal's structure and ground state.", "Another structure of this formula, one built by analogy with a form of Fe₃Ni₂, in space group P4/mmm, lies 10 meV per atom below the crystal."]}, "run_times": {"this_property": ["r²SCAN single point with band energies (5 atoms, 1,323 k-points, bands at 119 k-points, spin-polarised): 33 s on 4 vCPUs (AMD EPYC).", "r²SCAN single point with band energies, 2 runs (5 atoms, 1,323 k-points, spin-polarised): 11 s (bands at 273 k-points) and 12 s (bands at 320 k-points) on 16 vCPUs (AMD EPYC).", "BoltzTraP2, band interpolation and Boltzmann transport, 2 runs (5 atoms, 14 bands): 22 s (119 irreducible k-points) and 25 s (273 irreducible k-points) on 4 vCPUs (Intel Xeon).", "Together these used 11 vCPU-minutes."]}}